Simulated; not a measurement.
{"formula": "BaHoCuTe3", "space_group": "Cmcm", "property": "electric field gradients and quadrupole couplings", "method": {"name": "r²SCAN+rVV10", "program": "our DFT code", "known_error": "In our tests on 74 crystals, 83 quadrupole couplings of various elements lay typically 10% from the measured ones, and within 25% four times in five, though small ones can be far off."}, "notes": ["The gradients are for atoms at rest. Vzz is the tensor's principal value of largest size. A coupling is the size of eQVzz/h, for the isotope's tabulated quadrupole moment Q (Stone, IAEA, INDC(NDS)-0833, 2021). A site's number counts its element's sites in the structure's order.", "Spin–orbit coupling is left out, which can move the gradients at and beside Te. In our tests it moved some heavy elements' by next to nothing, and Bi's in Bi₂Se₃ by over half.", "Any hyperfine field from the 4f moments of Ho is left out.", "The remaining notes are on the crystal's structure and ground state.", "Ho is calculated as trivalent, with its 4f electrons held in the core, so their moment and levels are left out. Its PAW file is pslibrary's, regenerated with an added f projector that was set by agreement with VASP.", "r²SCAN+rVV10 puts Cu's and Ag's filled d levels too high, so such a compound's gap is typically 0.6 to 1.1 eV too narrow, and can close.", "With spin–orbit coupling a gap in r²SCAN+rVV10 is usually too narrow, so it needn't be nearer the real one than the gap without.", "The ground state's values with spin–orbit coupling are our DFT code's without it, plus the changes that VASP finds in r²SCAN, since our DFT code can't add it with our PAW files that hold 4f electrons in the core."], "caution": "Some of these results are doubtful; see the notes after them.", "values": {"sites": {"Ba": {"Vzz_1e21_V_per_m2": -2.07, "asymmetry": 0.77, "isotope": "137Ba", "quadrupole_coupling_size_MHz": 11.8, "highest_NQR_line_MHz": 6.46}, "Ho": {"Vzz_1e21_V_per_m2": null}, "Cu": {"Vzz_1e21_V_per_m2": 0.57, "asymmetry": 1.0, "isotope": "63Cu", "quadrupole_coupling_size_MHz": 3.05, "highest_NQR_line_MHz": 1.76}, "Te1": {"Vzz_1e21_V_per_m2": -10.9, "asymmetry": 0.9}, "Te2": {"Vzz_1e21_V_per_m2": 11.8, "asymmetry": 0.12}}}, "structure": {"cell": {"a": 4.394, "b": 14.782, "c": 11.293}, "sites": [["Ba", "4c", 0, 0.2505, 0.25], ["Ho", "4a", 0, 0, 0], ["Cu", "4c", 0, 0.5332, 0.25], ["Te", "4c", 0, 0.9307, 0.25], ["Te", "8f", 0, 0.3633, 0.56]], "relaxed_in": "r²SCAN+rVV10", "starting_structure": "a calculated one from the Alexandria database"}, "ground_state": {"method": "r²SCAN+rVV10", "program": "our DFT code", "energy_above_hull_meV_per_atom": 0, "magnetic_order_without_4f_moments": "none"}, "notes_on_the_results": {"notes": ["In 10²¹ V/m², Vzz comes out as −1.82 (asymmetry 0.46) at Ho. That isn't given as a value, since the 4f electrons are frozen as a round shell, which leaves out their own gradient.", "By Löwdin's projections, Cu's d orbitals hold 9.83 electrons, and dxy + dx²−y² − (dxz + dyz)/2 − dz² is −0.01, with z along the axis of Vzz. These counts move charge from anions to cations, so they compare only between sites with like neighbours, and to about 0.03 electron. A positive imbalance makes Vzz more positive, but uneven p orbitals, which aren't counted, often outweigh it.", "Where the asymmetry is near 1, Vzz's sign and axis say little.", "The remaining notes are on the crystal's structure and ground state.", "The ground state's band edges weren't searched for again with spin–orbit coupling, so its gap with that may be too wide."]}, "run_times": {"this_property": ["Our DFT code, r²SCAN+rVV10 single point with electric field gradients (12 atoms, 120 k-points): 32 s on 4 vCPUs (Intel Xeon).", "Our DFT code, r²SCAN+rVV10 single point (12 atoms, 120 k-points): 45 s on 4 vCPUs (Intel Xeon).", "Together these used 5.1 vCPU-minutes."]}}